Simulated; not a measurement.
{"formula": "PbPa2Se6", "space_group": "P-31m", "property": "spin–orbit splittings at the band edges", "method": {"name": "r²SCAN with spin–orbit coupling", "program": "dft", "known_error": "In our tests on 11 semiconductors with no atom heavier than tellurium, r²SCAN's split-off energies were typically 5% under the measured ones (in Carrier and Wei, arXiv:cond-mat/0403409), while its gaps are usually too narrow, and its spin splittings have had only one test against measurement (Sakano et al., arXiv:1205.3005)."}, "notes": ["The bands, and so the gap, were made self-consistent with spin–orbit coupling, with no atom moved.", "The crystal has an inversion, which with time reversal keeps every level twofold, so no band's spins are split.", "Coordinates of k are in the reciprocal axes of the conventional cell.", "The remaining notes are on the crystal's structure and ground state.", "Few compounds of Pa have been made, so a missing competing phase is likelier than usual.", "Without spin–orbit coupling, the gap in r²SCAN+rVV10 of a compound of Pb, Bi or Po can be far wider than the real one, as it is in PbTe and Bi₂Te₃.", "With spin–orbit coupling a gap in r²SCAN+rVV10 is usually too narrow, so it needn't be nearer the real one than the gap without."], "values": {"r²SCAN_gap_without_the_coupling_eV": 0.91, "r²SCAN_gap_with_the_coupling_eV": 0.68, "valence_top_at": "A", "conduction_bottom_at": "near k = (0.33, 0.33, 0.23)", "valence_spin_splitting_meV": 0, "valence_spin_splitting_coefficient_α_eV_Å": 0, "conduction_spin_splitting_meV": 0, "conduction_spin_splitting_coefficient_α_eV_Å": 0}, "structure": {"cell": {"a": 7.194, "c": 6.253}, "sites": [["Pb", "1a", 0, 0, 0], ["Pa", "2d", "1/3", "2/3", 0.5], ["Se", "6k", 0.3622, 0, 0.2548]], "relaxed_in": "r²SCAN+rVV10", "starting_structure": "a calculated one from the Alexandria database"}, "ground_state": {"method": "r²SCAN+rVV10", "program": "dft", "energy_above_hull_meV_per_atom": 43, "magnetic_order": "none"}, "notes_on_the_results": {"notes": ["Without the coupling, neither edge is a threefold level that lies clear of the other bands, so no split-off energy is given."]}, "run_times": {"this_property": ["r²SCAN single point, 2 runs (9 atoms): 9 s (4×4×4 k-mesh) and 11 s (150 k-points) on 4 vCPUs (AMD EPYC).", "r²SCAN single point with band energies (9 atoms, 96 k-points, bands at 82 k-points): 10 s on 16 vCPUs (AMD EPYC).", "r²SCAN single point with band energies (9 atoms, 96 k-points, bands at 28 k-points): 17 s on 4 vCPUs (AMD EPYC).", "r²SCAN+SOC single point with band energies (9 atoms, 80 k-points, with a search for the band edges over many further k-points): 13 s on 16 vCPUs (AMD EPYC).", "Together these used 8.6 vCPU-minutes."]}}